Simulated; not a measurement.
{"formula": "MgInBi2", "space_group": "P4/mmm", "property": "electric field gradients and quadrupole couplings", "method": {"name": "r²SCAN+rVV10", "program": "dft", "known_error": "In our tests on 74 crystals, 83 quadrupole couplings of various elements lay typically 10% from the measured ones, and within 25% four times in five, though small ones can be far off."}, "notes": ["The gradients are for atoms at rest. Vzz is the tensor's principal value of largest size. A coupling is the size of eQVzz/h, for the isotope's tabulated quadrupole moment Q (Stone, IAEA, INDC(NDS)-0833, 2021, and for Bi arXiv:2503.19488). The gradients are calculated with harder PAW data than usual, which can change the gradients at elements other than Bi by about a tenth.", "Spin–orbit coupling is left out, which can move the gradients at and beside In and Bi. In our tests it moved some heavy elements' by next to nothing, and Bi's in Bi₂Se₃ by over half."], "caution": "Some of these results are doubtful; see the notes after them.", "values": {"sites": {"Mg": {"Vzz_1e21_V_per_m2": -0.25, "asymmetry": 0.0, "isotope": "25Mg", "quadrupole_coupling_size_MHz": 1.21, "highest_NQR_line_MHz": 0.364}, "In": {"Vzz_1e21_V_per_m2": 0.28, "asymmetry": 0.0, "isotope": "115In", "quadrupole_coupling_size_MHz": 5.26, "highest_NQR_line_MHz": 0.877}, "Bi": {"Vzz_1e21_V_per_m2": -31.6, "asymmetry": 0.0, "Vzz_axis": "along c", "isotope": "209Bi", "quadrupole_coupling_size_MHz": 323, "highest_NQR_line_MHz": 53.8}}}, "structure": {"cell": {"a": 3.489, "c": 9.149}, "sites": [["Mg", "1a", 0, 0, 0], ["In", "1b", 0, 0, 0.5], ["Bi", "2h", 0.5, 0.5, 0.2251]], "relaxed_in": "r²SCAN+rVV10", "starting_structure": "a calculated one from the Alexandria database"}, "ground_state": {"method": "r²SCAN+rVV10", "program": "dft", "energy_above_hull_meV_per_atom": 123, "magnetic_order": "none"}, "notes_on_the_results": {"notes": ["By Löwdin's projections, Bi's p orbital along the axis of Vzz holds 1.31 electrons, and the two across it 1.13 each on average. These counts move charge from anions to cations, so they compare only between sites with like neighbours, and to about 0.03 electron. In our tests an imbalance of under 0.2 electron followed the gradient poorly.", "At Mg and In, a coarser mesh of k-points may change the gradient by up to a quarter, or by 0.04 × 10²¹ V/m² where it is small."]}, "run_times": {"this_property": ["r²SCAN+rVV10 single point with electric field gradients, 2 runs (4 atoms, 800 eV cutoff): 18 s (3,468 k-points) and 39 s (9,216 k-points) on 16 vCPUs (AMD EPYC).", "r²SCAN+rVV10 single point (4 atoms, 1,960 k-points): 17 s on 4 vCPUs (AMD EPYC).", "Together these used 16 vCPU-minutes."]}}